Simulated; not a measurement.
{"formula": "C16H13NO5", "space_group": "P-1", "property": "Bader charges", "method": {"name": "r²SCAN+rVV10, with Bader's analysis of the density", "program": "our DFT code", "known_error": "In our tests on over 100 crystals, our DFT code's and VASP's mean charges of an element differed by 0.01 e in the median, and by about 0.3 e at most, in perchlorates, where our DFT code's match a calculation with all the electrons."}, "notes": ["Sites are numbered by element in the order of the structure's list, and are given only where an element's atoms differ by 0.05 e or more.", "A Bader charge is not an oxidation state: in a salt it's usually smaller, and in an alloy it also counts how the atoms share the space.", "Our own script averages the atoms' charges, and gives any maximum of the density on a bond between two like atoms of a non-metal or metalloid to those atoms."], "caution": "The crystal's structure or ground state is in some doubt; see the notes after the results.", "structure": {"cell": {"a": 8.027, "b": 8.6, "c": 10.47, "alpha": 67.03, "beta": 80.45, "gamma": 75.6}, "sites": [["C", "2i", 0.0074, 0.2939, 0.3325], ["C", "2i", 0.0176, 0.6875, 0.5406], ["C", "2i", 0.0867, 0.6241, 0.792], ["C", "2i", 0.0946, 0.1732, 0.5469], ["C", "2i", 0.1297, 0.7337, 0.8461], ["C", "2i", 0.1492, 0.4461, 0.858], ["C", "2i", 0.1862, 0.0779, 0.4687], ["C", "2i", 0.2336, 0.6707, 0.9559], ["C", "2i", 0.2539, 0.3821, 0.968], ["C", "2i", 0.2966, 0.4942, 0.0168], ["C", "2i", 0.3214, 0.9315, 0.5043], ["C", "2i", 0.371, 0.8616, 0.1832], ["C", "2i", 0.4282, 0.8579, 0.419], ["C", "2i", 0.433, 0.9441, 0.263], ["C", "2i", 0.431, 0.3802, 0.3685], ["C", "2i", 0.4469, 0.3033, 0.5232], ["H", "2i", 0.0826, 0.8712, 0.7981], ["H", "2i", 0.1116, 0.1465, 0.6541], ["H", "2i", 0.1101, 0.5861, 0.5164], ["H", "2i", 0.2392, 0.8432, 0.2219], ["H", "2i", 0.2978, 0.2445, 0.0173], ["H", "2i", 0.266, 0.7604, 0.9923], ["H", "2i", 0.3169, 0.4831, 0.3465], ["H", "2i", 0.3387, 0.8748, 0.615], ["H", "2i", 0.3772, 0.9381, 0.0722], ["H", "2i", 0.3768, 0.4425, 0.1033], ["H", "2i", 0.4518, 0.7331, 0.203], ["H", "2i", 0.4219, 0.2837, 0.3278], ["H", "2i", 0.455, 0.5665, 0.6843], ["O", "2i", 0.0316, 0.6368, 0.2432], ["O", "2i", 0.1308, 0.1512, 0.3373], ["O", "2i", 0.1722, 0.167, 0.8712], ["O", "2i", 0.3555, 0.3735, 0.6002], ["O", "2i", 0.488, 0.077, 0.2073], ["N", "2i", 0.0943, 0.3172, 0.8247]], "relaxed_in": "r²SCAN+rVV10", "starting_structure": "a measured one from the Crystallography Open Database"}, "values": {"mean_charges_e": {"C": 0.19, "H": 0.09, "O": -0.91, "N": 0.38}, "charges_of_unlike_sites_e": {"C1": 0.47, "C2": 0.03, "C3": 0.04, "C4": -0.01, "C5": -0.02, "C6": 0.24, "C7": 0.43, "C8": -0.01, "C9": 0.0, "C10": -0.01, "C11": -0.01, "C12": -0.07, "C13": -0.05, "C14": 1.06, "C15": -0.08, "C16": 1.0, "H1": 0.08, "H2": 0.12, "H3": 0.14, "H4": 0.07, "H5": 0.13, "H6": 0.09, "H7": 0.06, "H8": 0.1, "H9": 0.06, "H10": 0.08, "H11": 0.08, "H12": 0.06, "H13": 0.06, "O1": -0.5, "O2": -1.15, "O3": -0.49, "O4": -1.21, "O5": -1.19}, "mean_basin_volumes_Å3": {"C": 9.6, "H": 6.0, "O": 15.9, "N": 6.6}}, "ground_state": {"method": "r²SCAN+rVV10", "program": "our DFT code", "energy_above_hull_meV_per_atom": 344, "magnetic_order": "none"}, "notes_on_the_results": {"notes": ["The remaining notes are on the crystal's structure and ground state.", "Its volume ends 6% smaller than in the measured structure from which it began. The calculation leaves out thermal and zero-point expansion.", "In our tests on crystals of molecules, so narrow a gap in r²SCAN+rVV10 was typically 25 to 40% narrower than HSE06's, which may itself be too narrow."]}, "run_times": {"this_property": ["Our DFT code, r²SCAN+rVV10 single point with Bader charges (70 atoms, 72 k-points): 60 s on 16 vCPUs (Intel Xeon)."]}}